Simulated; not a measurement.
{"material": "amorphous Hf₀.₉Si₀.₁O₂ on monolayer WSe₂", "family": "amorphous insulators on monolayer channels", "design": {"channel": "WSe2", "host": "Hf", "guest": "Si", "share": 0.1, "nitrogen": 0}, "what": "one periodic stack of amorphous Hf₀.₉Si₀.₁O₂ and monolayer WSe₂, with two interfaces", "formula": "Hf36W12H8O84Se24Si4", "method": "A stack is periodic, with one perfect trigonal prismatic sheet of 12 formula units between the two faces of a film of the insulator. The film was melted and quenched alone by the learned potential PET-MAD, with every mass set to 25 u, and four hydrogens on each face, which extra anions balance (two H₂O in an oxide). Restraints kept it within 21 Å, the anions apart, and each hydrogen on an anion near its face. That potential, with D3's dispersion, laid the sheet on the film and set the stack's height. Then r²SCAN+rVV10 relaxed its atoms for up to about eight steps at Γ, and r²SCAN at one other k-point lined up the sheet and the film's middle by the potentials at their atoms. The insulator's edges are medians over 6 cells of the glass alone, which PET-MAD quenched and r²SCAN relaxed. They are from PBE0 with 1/ε∞ of exact exchange, in one snapshot of PET-MAD's zero-point and 300 K vibrations. The sheet is cut from the 2H crystal, as r²SCAN+rVV10 relaxes that. Its edges are the free sheet's in HSE06, each moved as spin–orbit coupling moves r²SCAN's. The code is our DFT code, but for the crystal, the spin–orbit shifts and the glass's ε∞, which are VASP's.", "check_against_measurements": {"summary": "This method failed its check, against 20 barriers for holes by photoemission on MoS₂ and WS₂ of one or more layers. A change of insulator was 1.31 eV off (root mean square), where 0.5 was allowed and predicting no change gives 1.28. The values were 1.0 eV off, and the worst, one each of TiO₂ and ZnO, 2.5 eV. Three changes of channel on silica were 0.95 eV off, against 0.57. Six conduction edges by internal photoemission were from 0.4 eV too low to 1.4 eV too high. These figures are from before hydrogen was tethered to the anions in the melt. The channel's gap, which the barrier for electrons subtracts, is unchecked, as are the density, the permittivity and the bonds.", "properties": {}}, "caveats": ["The barriers rest on the dipoles of the film's faces, which the potential and the assumed amount of hydrogen set, and the standard errors leave that out. The potential feels no long-range field, and nothing keeps a film unpolarised. So a stack's barriers are for the film's middle, between faces whose own can differ by 2 eV. An insulator that is grown on a sheet may meet it quite differently, and its screening of the sheet's gap isn't included.", "A stack has a gap if r²SCAN gives it over 0.3 eV at its one k-point. The others are averaged in, and the mean is unsound if they are the majority.", "By our own rule, a cell is partly crystallised if its cations' strongest Bragg peak is over half a perfect crystal's. Glassy ones have 0.15 to 0.4 of it, and some lie between.", "The hybrid's gaps of these glasses can miss those of real films by about 2 eV either way. Silica's is 9.9 eV against a measured 8.9 (Afanas'ev and Stesmans, 2000).", "The quick quench leaves defects in some films, such as molecules of water, or silicon with under four anions."], "this_stack": {"electron_barrier_ev": 1.428, "hole_barrier_ev": 3.291, "r2scan_gap_at_one_k_point_ev": 2.298}, "mean_of_all_stacks": {"electron_barrier_ev": 1.733, "hole_barrier_ev": 2.984, "percent_with_a_gap": 100.0}, "partly_crystallised": false, "strongest_bragg_peak_of_the_cations": 0.259, "closest_pair_across_without_hydrogen": {"atoms": "Se–O", "angstrom": 3.09}, "hydrogens_on_no_anion": 0, "quench_ps": 13.8, "structure_from_learned_potential": {"lattice_angstrom": [[11.424, 0.0, 0.0], [-5.712, 9.894, 0.0], [0.0, 0.0, 25.216]], "sites_fractional": [["W", 0.1748, 0.6856, 0.0771], ["Se", 0.8419, 0.3524, 0.0111], ["Se", 0.8408, 0.3523, 0.1424], ["W", 0.3402, 0.0173, 0.0761], ["Se", 0.009, 0.6859, 0.0106], ["Se", 0.0078, 0.6854, 0.143], ["W", 0.1749, 0.1854, 0.0767], ["Se", 0.8428, 0.8526, 0.0111], ["Se", 0.8424, 0.853, 0.1429], ["W", 0.3414, 0.5188, 0.0774], ["Se", 0.0083, 0.186, 0.0107], ["Se", 0.0087, 0.1856, 0.1428], ["W", 0.5085, 0.8525, 0.0772], ["Se", 0.1757, 0.5197, 0.0114], ["Se", 0.1746, 0.5191, 0.1434], ["W", 0.5076, 0.3517, 0.0764], ["Se", 0.1743, 0.0186, 0.0103], ["Se", 0.1753, 0.019, 0.1427], ["W", 0.6761, 0.687, 0.0769], ["Se", 0.3414, 0.3527, 0.0108], ["Se", 0.342, 0.3516, 0.1429], ["W", 0.8423, 0.0193, 0.0768], ["Se", 0.5091, 0.686, 0.0122], ["Se", 0.5089, 0.6859, 0.1432], ["W", 0.6743, 0.1849, 0.0766], ["Se", 0.3419, 0.851, 0.0107], ["Se", 0.3414, 0.8525, 0.143], ["W", 0.8423, 0.52, 0.0766], ["Se", 0.5081, 0.185, 0.0103], ["Se", 0.5064, 0.1836, 0.1415], ["W", 0.009, 0.8523, 0.0769], ["Se", 0.6749, 0.5195, 0.0109], ["Se", 0.6748, 0.5198, 0.1417], ["W", 0.009, 0.3526, 0.077], ["Se", 0.675, 0.0189, 0.0112], ["Se", 0.6755, 0.0196, 0.1429], ["O", 0.3515, 0.1017, 0.3057], ["O", 0.3329, 0.9826, 0.7952], ["O", 0.4334, 0.2424, 0.7277], ["Hf", 0.7419, 0.0135, 0.7854], ["O", 0.6836, 0.6565, 0.8732], ["Hf", 0.0915, 0.8479, 0.6545], ["O", 0.2983, 0.9672, 0.4522], ["O", 0.2676, 0.5274, 0.3811], ["O", 0.5245, 0.1289, 0.3846], ["Hf", 0.0284, 0.2925, 0.8309], ["O", 0.9265, 0.0856, 0.4401], ["O", 0.7121, 0.8955, 0.9064], ["O", 0.102, 0.9646, 0.3703], ["O", 0.5617, 0.287, 0.8262], ["O", 0.6626, 0.3226, 0.5739], ["O", 0.8954, 0.3423, 0.8764], ["Hf", 0.2747, 0.9708, 0.3658], ["O", 0.1864, 0.779, 0.3507], ["Hf", 0.9995, 0.5181, 0.495], ["Hf", 0.9216, 0.9181, 0.5738], ["Hf", 0.5378, 0.2483, 0.3079], ["Hf", 0.1549, 0.6164, 0.3845], ["Hf", 0.9084, 0.341, 0.701], ["O", 0.0414, 0.3574, 0.4913], ["Hf", 0.5437, 0.6881, 0.5671], ["O", 0.6778, 0.1268, 0.8285], ["O", 0.1858, 0.2454, 0.4008], ["Hf", 0.3216, 0.5381, 0.8506], ["O", 0.6769, 0.8749, 0.7093], ["O", 0.4005, 0.5631, 0.7174], ["Hf", 0.4323, 0.6271, 0.4434], ["Hf", 0.4992, 0.3718, 0.5744], ["O", 0.6833, 0.2552, 0.7264], ["O", 0.262, 0.3214, 0.6792], ["O", 0.5203, 0.5871, 0.3812], ["Hf", 0.378, 0.8545, 0.483], ["O", 0.629, 0.8062, 0.8096], ["O", 0.4748, 0.2264, 0.504], ["O", 0.496, 0.3516, 0.3677], ["O", 0.4154, 0.0321, 0.681], ["O", 0.4295, 0.4504, 0.8322], ["Hf", 0.2795, 0.065, 0.5202], ["O", 0.3348, 0.4385, 0.4689], ["O", 0.5493, 0.9635, 0.7628], ["Hf", 0.9239, 0.5113, 0.83], ["O", 0.172, 0.6688, 0.4714], ["O", 0.8209, 0.7399, 0.4065], ["O", 0.959, 0.0377, 0.6413], ["O", 0.6734, 0.0018, 0.3827], ["O", 0.0922, 0.7806, 0.7249], ["O", 0.1416, 0.065, 0.4726], ["Hf", 0.2308, 0.7934, 0.7749], ["O", 0.4147, 0.716, 0.5194], ["Hf", 0.3956, 0.8754, 0.6337], ["O", 0.951, 0.5157, 0.4186], ["O", 0.1927, 0.0533, 0.6804], ["O", 0.7293, 0.2763, 0.4723], ["O", 0.8895, 0.6017, 0.5201], ["Hf", 0.1579, 0.2592, 0.4777], ["O", 0.5758, 0.4982, 0.7539], ["O", 0.4696, 0.6794, 0.8936], ["O", 0.9475, 0.4502, 0.5717], ["O", 0.8462, 0.1347, 0.7252], ["O", 0.571, 0.0099, 0.4802], ["O", 0.7245, 0.8544, 0.5932], ["O", 0.0135, 0.4901, 0.3301], ["Hf", 0.7634, 0.6576, 0.4847], ["O", 0.3958, 0.9788, 0.5545], ["Si", 0.5856, 0.0445, 0.3472], ["O", 0.7907, 0.5095, 0.8862], ["O", 0.908, 0.0957, 0.8333], ["O", 0.2011, 0.7906, 0.6178], ["Hf", 0.9769, 0.9476, 0.4257], ["O", 0.8527, 0.2635, 0.3853], ["Hf", 0.7756, 0.1266, 0.4432], ["Hf", 0.7681, 0.0154, 0.6537], ["O", 0.3336, 0.6824, 0.8011], ["Hf", 0.676, 0.4214, 0.7134], ["O", 0.3829, 0.2083, 0.6222], ["Hf", 0.8093, 0.5186, 0.5962], ["Hf", 0.5849, 0.289, 0.4366], ["O", 0.9587, 0.3861, 0.7814], ["O", 0.3408, 0.782, 0.7082], ["Hf", 0.6153, 0.1312, 0.5472], ["Si", 0.8821, 0.4091, 0.367], ["O", 0.6236, 0.4552, 0.6426], ["Hf", 0.9634, 0.2777, 0.5669], ["O", 0.3909, 0.7708, 0.4157], ["Hf", 0.2752, 0.5011, 0.6506], ["O", 0.9075, 0.8533, 0.4994], ["O", 0.4431, 0.9107, 0.3304], ["O", 0.6059, 0.3568, 0.2425], ["O", 0.7904, 0.1352, 0.5316], ["O", 0.7952, 0.5213, 0.7805], ["O", 0.6389, 0.1463, 0.2976], ["Hf", 0.6265, 0.4829, 0.8311], ["Hf", 0.4872, 0.7617, 0.7439], ["O", 0.6615, 0.5664, 0.5546], ["O", 0.2004, 0.3621, 0.7894], ["Hf", 0.6825, 0.5689, 0.3654], ["O", 0.1542, 0.4146, 0.8869], ["Hf", 0.367, 0.3869, 0.7497], ["Si", 0.3575, 0.1328, 0.6797], ["O", 0.6096, 0.6998, 0.4871], ["O", 0.6641, 0.4863, 0.4443], ["O", 0.2836, 0.246, 0.5431], ["O", 0.855, 0.4796, 0.672], ["O", 0.1517, 0.3512, 0.5977], ["O", 0.422, 0.7102, 0.6248], ["O", 0.7074, 0.6073, 0.2908], ["Si", 0.624, 0.7571, 0.8722], ["Hf", 0.1678, 0.1814, 0.6156], ["O", 0.0935, 0.6752, 0.83], ["Hf", 0.5242, 0.128, 0.78], ["O", 0.1006, 0.4608, 0.6822], ["O", 0.8554, 0.2221, 0.6347], ["O", 0.6022, 0.0108, 0.6135], ["O", 0.134, 0.9873, 0.5815], ["O", 0.9131, 0.7485, 0.6151], ["O", 0.4261, 0.4981, 0.5943], ["O", 0.31, 0.3608, 0.2876], ["O", 0.7376, 0.4061, 0.3557], ["Hf", 0.3313, 0.3934, 0.3632], ["O", 0.0204, 0.13, 0.5491], ["H", 0.4249, 0.8378, 0.3558], ["H", 0.6785, 0.3526, 0.2248], ["H", 0.6876, 0.5455, 0.2615], ["H", 0.2565, 0.2825, 0.2662], ["H", 0.8001, 0.9616, 0.8929], ["H", 0.7352, 0.1998, 0.8526], ["H", 0.8999, 0.3505, 0.9146], ["H", 0.8059, 0.5906, 0.9042]]}, "structure_after_r2scan": {"lattice_angstrom": [[11.424, 0.0, 0.0], [-5.712, 9.894, 0.0], [0.0, 0.0, 25.216]], "sites_fractional": [["W", 0.2455, 0.7289, 0.0749], ["Se", 0.9134, 0.3966, 0.009], ["Se", 0.9119, 0.3951, 0.1411], ["W", 0.4112, 0.0615, 0.0738], ["Se", 0.0788, 0.7291, 0.0087], ["Se", 0.0793, 0.7294, 0.1413], ["W", 0.245, 0.2287, 0.0743], ["Se", 0.9113, 0.8953, 0.009], ["Se", 0.9129, 0.8968, 0.1418], ["W", 0.4117, 0.5623, 0.0752], ["Se", 0.0778, 0.2287, 0.0084], ["Se", 0.0792, 0.2291, 0.141], ["W", 0.5788, 0.8957, 0.075], ["Se", 0.2459, 0.5626, 0.0087], ["Se", 0.245, 0.5624, 0.1414], ["W", 0.5779, 0.3945, 0.0745], ["Se", 0.2441, 0.0617, 0.008], ["Se", 0.246, 0.0627, 0.1407], ["W", 0.7454, 0.7301, 0.0761], ["Se", 0.4119, 0.3964, 0.0082], ["Se", 0.4111, 0.3947, 0.1406], ["W", 0.9117, 0.0623, 0.0751], ["Se", 0.5792, 0.7284, 0.01], ["Se", 0.5777, 0.7292, 0.142], ["W", 0.7456, 0.2286, 0.0742], ["Se", 0.4122, 0.8945, 0.0081], ["Se", 0.4117, 0.8962, 0.1409], ["W", 0.9129, 0.5629, 0.0752], ["Se", 0.5788, 0.2287, 0.0076], ["Se", 0.5783, 0.2264, 0.1397], ["W", 0.0786, 0.8958, 0.0749], ["Se", 0.7461, 0.5644, 0.01], ["Se", 0.745, 0.561, 0.1413], ["W", 0.0795, 0.3959, 0.0749], ["Se", 0.7452, 0.0621, 0.0086], ["Se", 0.7451, 0.063, 0.1412], ["O", 0.3343, 0.0938, 0.3091], ["O", 0.3138, 0.9662, 0.7951], ["O", 0.4132, 0.2295, 0.7276], ["Hf", 0.7244, 0.9987, 0.7868], ["O", 0.6684, 0.6454, 0.8719], ["Hf", 0.0705, 0.8337, 0.6556], ["O", 0.2816, 0.9567, 0.4523], ["O", 0.2474, 0.5096, 0.3849], ["O", 0.5139, 0.123, 0.3859], ["Hf", 0.0113, 0.2816, 0.831], ["O", 0.9119, 0.0795, 0.4404], ["O", 0.6967, 0.8881, 0.9029], ["O", 0.0829, 0.9509, 0.3729], ["O", 0.5417, 0.2731, 0.8239], ["O", 0.6427, 0.3083, 0.5745], ["O", 0.8768, 0.3261, 0.8767], ["Hf", 0.2562, 0.9584, 0.367], ["O", 0.1669, 0.7663, 0.3524], ["Hf", 0.9781, 0.505, 0.4948], ["Hf", 0.902, 0.9044, 0.5743], ["Hf", 0.5214, 0.2394, 0.3075], ["Hf", 0.1389, 0.605, 0.3859], ["Hf", 0.8869, 0.3258, 0.7016], ["O", 0.019, 0.3432, 0.4914], ["Hf", 0.5244, 0.674, 0.5678], ["O", 0.6598, 0.1135, 0.8285], ["O", 0.1792, 0.234, 0.4044], ["Hf", 0.3043, 0.5269, 0.8521], ["O", 0.658, 0.8588, 0.7091], ["O", 0.3807, 0.5494, 0.7171], ["Hf", 0.411, 0.6112, 0.445], ["Hf", 0.4794, 0.358, 0.5755], ["O", 0.6623, 0.2392, 0.7256], ["O", 0.2416, 0.3076, 0.6795], ["O", 0.5007, 0.5709, 0.3835], ["Hf", 0.3606, 0.843, 0.4834], ["O", 0.6081, 0.7896, 0.809], ["O", 0.4537, 0.2136, 0.5051], ["O", 0.4806, 0.3406, 0.3687], ["O", 0.3981, 0.0199, 0.6823], ["O", 0.4119, 0.4391, 0.8321], ["Hf", 0.2585, 0.0507, 0.5217], ["O", 0.3132, 0.4287, 0.4755], ["O", 0.5328, 0.95, 0.7623], ["Hf", 0.9022, 0.4949, 0.831], ["O", 0.1522, 0.6555, 0.4724], ["O", 0.8015, 0.7285, 0.4075], ["O", 0.9395, 0.0222, 0.6426], ["O", 0.6578, 0.9926, 0.383], ["O", 0.0741, 0.7647, 0.725], ["O", 0.1193, 0.0487, 0.4749], ["Hf", 0.2116, 0.7768, 0.7756], ["O", 0.3984, 0.7069, 0.5201], ["Hf", 0.3766, 0.8622, 0.6348], ["O", 0.9324, 0.5051, 0.4182], ["O", 0.1729, 0.0384, 0.6817], ["O", 0.709, 0.2657, 0.4732], ["O", 0.87, 0.589, 0.5205], ["Hf", 0.1387, 0.246, 0.4798], ["O", 0.5571, 0.4864, 0.7536], ["O", 0.4541, 0.6672, 0.8949], ["O", 0.9277, 0.4378, 0.572], ["O", 0.8239, 0.1191, 0.7253], ["O", 0.5527, 0.9986, 0.4803], ["O", 0.7049, 0.84, 0.5934], ["O", 0.0018, 0.4793, 0.3308], ["Hf", 0.7436, 0.6443, 0.4849], ["O", 0.3756, 0.9643, 0.5549], ["Si", 0.5702, 0.0364, 0.3479], ["O", 0.7643, 0.4853, 0.8863], ["O", 0.8939, 0.0851, 0.8315], ["O", 0.1826, 0.78, 0.6187], ["Hf", 0.9564, 0.9364, 0.4265], ["O", 0.8297, 0.2546, 0.3851], ["Hf", 0.7589, 0.1192, 0.4433], ["Hf", 0.7486, 0.0009, 0.6545], ["O", 0.3172, 0.6703, 0.8016], ["Hf", 0.6552, 0.4059, 0.714], ["O", 0.3623, 0.1926, 0.6226], ["Hf", 0.7903, 0.5057, 0.5969], ["Hf", 0.5629, 0.2773, 0.4381], ["O", 0.9377, 0.3716, 0.7814], ["O", 0.3225, 0.7685, 0.7085], ["Hf", 0.5955, 0.1178, 0.5478], ["Si", 0.8658, 0.4018, 0.3653], ["O", 0.6043, 0.4412, 0.6429], ["Hf", 0.9434, 0.2661, 0.5674], ["O", 0.37, 0.7553, 0.4164], ["Hf", 0.2553, 0.4874, 0.6507], ["O", 0.8862, 0.8401, 0.5001], ["O", 0.4241, 0.9032, 0.3334], ["O", 0.5491, 0.3483, 0.245], ["O", 0.7711, 0.1239, 0.5318], ["O", 0.7755, 0.5056, 0.7806], ["O", 0.6191, 0.1349, 0.2972], ["Hf", 0.6075, 0.4695, 0.831], ["Hf", 0.4697, 0.7477, 0.744], ["O", 0.6407, 0.5509, 0.5546], ["O", 0.1838, 0.3541, 0.7896], ["Hf", 0.6673, 0.5609, 0.365], ["O", 0.1353, 0.4051, 0.8871], ["Hf", 0.3484, 0.3754, 0.75], ["Si", 0.3374, 0.1185, 0.6804], ["O", 0.5893, 0.6846, 0.4882], ["O", 0.653, 0.4754, 0.4431], ["O", 0.2616, 0.2301, 0.5445], ["O", 0.8345, 0.4646, 0.6725], ["O", 0.1323, 0.3381, 0.5975], ["O", 0.4017, 0.6962, 0.6248], ["O", 0.6995, 0.6276, 0.2939], ["Si", 0.607, 0.7446, 0.8721], ["Hf", 0.1462, 0.1674, 0.6171], ["O", 0.0725, 0.6573, 0.8301], ["Hf", 0.505, 0.1117, 0.7796], ["O", 0.0794, 0.4444, 0.6821], ["O", 0.8361, 0.2076, 0.6349], ["O", 0.5826, 0.9969, 0.614], ["O", 0.1131, 0.9728, 0.5828], ["O", 0.8925, 0.7327, 0.6155], ["O", 0.4068, 0.484, 0.5955], ["O", 0.2847, 0.352, 0.2883], ["O", 0.7264, 0.4044, 0.3504], ["Hf", 0.3144, 0.3807, 0.3629], ["O", 0.9985, 0.1157, 0.5506], ["H", 0.408, 0.8279, 0.3571], ["H", 0.6242, 0.3961, 0.2211], ["H", 0.6818, 0.6011, 0.2573], ["H", 0.2455, 0.2825, 0.2617], ["H", 0.7921, 0.9412, 0.8948], ["H", 0.7156, 0.1847, 0.8536], ["H", 0.8889, 0.3384, 0.9147], ["H", 0.7725, 0.5498, 0.9133]]}, "definitions": "The barrier for holes is the channel's valence edge less the insulator's, and that for electrons is the insulator's conduction edge less the channel's. By our own rule, the glass's valence edge passes over one filled level for every 20 anions, which in oxides usually puts it 0.2 to 0.7 eV under the highest, and with nitrogen can put it further. Its conduction edge passes over up to as many empty levels that are spread over fewer than ten atoms.", "run_times": ["r²SCAN and HSE06 on the channel in our DFT code, 2 runs (3 to 12 atoms): 24 to 45 s each on 16 vCPUs (AMD EPYC, Intel Xeon).", "melt, quench and vibrations of the glass with PET-MAD, 6 runs (99 atoms): 1,576 to 2,757 s each on 4 vCPUs (AMD EPYC).", "r²SCAN relaxation of the glass in our DFT code, 6 runs (99 atoms): 158 to 299 s each on 16 vCPUs (AMD EPYC, Intel Xeon).", "levels of the glass in our DFT code, once with HSE06 and twice with dielectric-dependent PBE0, 6 runs (99 atoms): 419 to 753 s each on 16 vCPUs (AMD EPYC, Intel Xeon).", "melt and quench of the film with PET-MAD, 16 runs (132 atoms): 830 to 1,833 s each on 4 vCPUs (AMD EPYC, Intel Xeon).", "relaxation of the sheet on the film with PET-MAD and D3, 16 runs (168 atoms): 453 to 750 s each on 4 vCPUs (AMD EPYC).", "r²SCAN+rVV10 relaxation of the stack in our DFT code, 16 runs (168 atoms): 106 to 596 s each on 16 vCPUs (AMD EPYC, Intel Xeon)."]}